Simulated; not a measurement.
{"material": "amorphous Ti₀.₉Al₀.₁O₁.₉₅ on Ga₂AsSb", "family": "amorphous insulators on silicon, germanium and other cubic channels", "design": {"channel": "Ga2AsSb", "host": "Ti", "guest": "Al", "share": 0.1, "nitrogen": 0}, "what": "band alignment of amorphous Ti₀.₉Al₀.₁O₁.₉₅ and Ga₂AsSb(001), as the mean of 10 stacks", "method": "A stack is periodic, with two abrupt interfaces on Ga₂AsSb(001), and has no native oxide, interlayer or hydrogen. No fixed charge is added. Both of the channel's faces end in Ga. The insulator has just enough extra anions to take the electrons of the faces' cut bonds. The channel is an unstrained, ordered cell of eight atoms, and not a random alloy. The insulator was melted and quenched between the faces by the learned potential PET-MAD, with every mass set to 25 u, under restraints that keep the channel whole, its back bonds free of anions, the anions apart and the film unpolarised. Then r²SCAN relaxed it for up to about eight steps at one k-point, with the channel's inner planes held, and lined up the two sides by the potentials at their atoms. The insulator's edges are medians over 6 cells of the glass alone, which PET-MAD quenched and r²SCAN relaxed. They are from PBE0 with 1/ε∞ of exact exchange, in one snapshot of PET-MAD's zero-point and 300 K vibrations. The channel's edges are HSE06's at r²SCAN's lattice, with the valence edge raised as spin–orbit coupling raises r²SCAN's. The code is our DFT code, but for the channel's lattice and spin–orbit shift and the glass's ε∞, which are VASP's. VASP is version 6.6.1, in our patched build r9 for the channel, and our patched build r10 for the permittivity. Stacks and cells of the glass are tested by their structures, with limits of our own, and those that fail are left out of the means. A stack fails if no chain of bonds leads through its insulator, if it holds a molecule of N₂, or if it partly crystallised. A cell of the glass fails for either of the last two reasons, and also counts as partly crystallised if neighbouring cations' bond-order vectors q₆ overlap by over 0.5 on average. One with a bond between two anions is also run in r²SCAN on 2×2×2 k-points, and fails unless it has a gap of at least 0.5 eV there. Any that fail several tests are counted under only one. The method's own check against measurements was made without these tests. In 6 of the 6 cells of the glass that count, the conduction edge passes over a different number of empty levels in the snapshot than at rest, so its shift with the vibrations is partly a change of level. PET-MAD gives forces in two ways, as the gradient of its energy and by a quicker direct prediction, which needn't agree with it. The glass alone was quenched with the gradient. The stacks, and the glasses in the method's own check against measurements, were quenched with the direct forces. On average, the middles of the stacks' films are 93% as dense as the glass. The optical permittivity is from r²SCAN in VASP.", "check_against_measurements": {"summary": "This method failed its check, against internal photoemission from one group on 12 channels and photoemission from seven groups on silicon. Between channels, a change in the insulator's conduction edge over the channel's valence edge was 0.68 eV off (root mean square), where 0.5 was allowed and predicting no change gives 0.70. A change of insulator was 0.69 eV off for electrons, against 0.64, and 0.87 for holes, against 0.92. Without silica, both were about twice as far off as predicting no change. Against internal photoemission, the conduction edges of insulators other than silica lay 0.5 eV too low on silicon, on average, and 0.5 eV too high on germanium. Barriers for holes were 0.7 eV too high on average, and Al₂O₃'s and HfO₂'s on silicon 0.9 to 2.3 eV too high. Nine of the alloy channels weren't compared, SiGe among them. The channel's gap, which the barrier for electrons subtracts, is unchecked, as are the density, the permittivity and the bonds.", "properties": {}}, "caveats": ["The potential feels no long-range field, and it sets where the ions near the interface end up, and so the interface's dipole. Melting eight pairs again in r²SCAN moved their mean barriers by up to 0.7 eV, and the standard errors leave that out.", "A stack has a gap if r²SCAN gives it over 0.3 eV at its one k-point. The others are averaged in, and the mean is unsound if they are the majority.", "By our own rule, a cell is partly crystallised if its cations' strongest Bragg peak is over half a perfect crystal's. Glassy ones have 0.15 to 0.4 of it, and some lie between.", "The hybrid's gaps of these glasses can miss those of real films by about 2 eV either way. Silica's is 9.9 eV against a measured 8.9 (Afanas'ev and Stesmans, 2000)."], "percent_of_stacks_with_a_gap": 100.0, "channel_gap_ev": 0.405, "values": {"electron_barrier_ev": 1.072, "hole_barrier_ev": 3.336, "insulator_gap_ev": 4.813, "density_g_cm3": 3.153, "optical_permittivity": 4.28}, "standard_errors_of_sampling": {"electron_barrier_ev": 0.093, "hole_barrier_ev": 0.109, "insulator_gap_ev": 0.094, "density_g_cm3": 0.065, "optical_permittivity": 0.083}, "standard_deviation_between_stacks_ev": 0.235, "with_the_glass_edges_from": {"r2scan": {"electron_barrier_ev": 0.297, "hole_barrier_ev": 2.68}, "hse06": {"electron_barrier_ev": 0.836, "hole_barrier_ev": 3.35}, "dielectric_dependent_pbe0_at_rest": {"electron_barrier_ev": 1.12, "hole_barrier_ev": 3.652}}, "tests_of_the_structures": {"stacks": {"calculated": 10, "passed": 10}, "cells_of_the_glass": {"calculated": 6, "passed": 6}}, "definitions": "The barrier for holes is the channel's valence edge less the insulator's, and that for electrons is the insulator's conduction edge less the channel's. By our own rule, the glass's valence edge passes over one filled level for every 20 anions, which in oxides usually puts it 0.2 to 0.7 eV under the highest, and with nitrogen can put it further. Its conduction edge passes over up to as many empty levels that are spread over fewer than ten atoms.", "run_times": ["r²SCAN and HSE06 on the channel's crystal in our DFT code (8 atoms): 91 s on 16 vCPUs (AMD EPYC).", "melt and quench of the insulator on the channel with PET-MAD, 10 runs (262 atoms): 680 to 1,458 s each on 16 vCPUs (AMD EPYC, Intel Xeon).", "r²SCAN relaxation of the stack in our DFT code, 10 runs (262 atoms): 291 to 994 s each on 16 vCPUs (AMD EPYC, Intel Xeon).", "melt, quench and vibrations of the glass with PET-MAD, on its energy's gradient, 6 runs (106 atoms): 1,972 to 2,192 s each on 4 vCPUs (Intel Xeon).", "r²SCAN relaxation of the glass in our DFT code, 6 runs (106 atoms): 150 to 600 s each on 16 vCPUs (AMD EPYC).", "levels of the glass in our DFT code, once with HSE06 and twice with dielectric-dependent PBE0, 6 runs (106 atoms): 259 to 404 s each on 16 vCPUs (AMD EPYC)."]}